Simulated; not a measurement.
{"formula": "AgGa2Al5", "space_group": "I4/mmm", "property": "optical response and colour of a metal", "method": {"name": "r²SCAN", "program": "dft", "known_error": "In our tests on 21 metals, its reflectance near 633 nm missed the measured one by 4 percentage points in the median, but by 19 to 28 in copper, TiN and AuAl₂, and in an earlier test by 38 in VN."}, "notes": ["The spectrum is that of independent particles, without local fields or spin–orbit coupling. The free electrons' damping isn't calculated, but taken as 0.1 eV. The transitions between bands are smeared by 0.1 eV, and their lifetimes, which would smooth peaks and dips, are left out.", "A reflectance is a flat surface's at normal incidence, and the colour is that of its mirror reflection in daylight. They and ε are means over polarisations. The film is free-standing and has that mean ε, and the sunlight is AM1.5G. The sphere is far smaller than the wavelength, and a value for a range is a mean over photon energy.", "The lowest plasmon is taken as the first energy at which ε₁ rises through zero with an ε₂ under 2, or under 5 if that zero is sharp. The strongest peak of energy loss can lie far higher. Over 8 eV ε₁ often grazes zero, so the plasmon can be many eV wide, and another zero could have counted. Its energy hasn't been tested against measurement."], "values": {"unscreened_plasma_energy_of_free_electrons_eV": 8.5, "polarisation_of_plasmon_and_onset": "none, as they are those of the mean ε", "lowest_plasmon_eV": 15.16, "interband_onset_eV": null, "reflectance_percent": {"450 nm": 87, "550 nm": 87, "633 nm": 87, "650 nm": 87}, "permittivity_at_633_nm": {"ε1": -48, "ε2": 28}, "interband_ε2": {"0.5 eV": 392, "0.75 eV": 111, "1 eV": 65, "1.25 eV": 55, "1.5 eV": 52, "2 eV": 26, "3 eV": 9.0, "5 eV": 1.8}, "plasmonic_quality_−ε1/ε2_at_633_nm": 1.7, "colour_CIELAB": {"L*": 95, "a*": 0, "b*": 0, "C*": 0}, "sunlight_absorbed_by_an_opaque_piece_percent": 12, "daylight_through_a_10_nm_film_percent": 9, "width_of_hyperbolic_range_eV": 0.0, "absorption_of_a_small_sphere_in_water_um2_per_um3": {"400 to 700 nm": 3.8, "700 to 1350 nm": 1.1}, "mean_interband_ε2_from_800_to_2500_nm": 103}, "structure": {"cell": {"a": 5.713, "c": 8.007}, "sites": [["Ag", "2a", 0, 0, 0], ["Ga", "4c", 0, 0.5, 0], ["Al", "2b", 0, 0, 0.5], ["Al", "8f", 0.25, 0.25, 0.25]], "relaxed_in": "r²SCAN", "starting_structure": "a calculated one from the Alexandria database"}, "ground_state": {"method": "r²SCAN", "program": "dft", "energy_above_hull_meV_per_atom": 82, "magnetic_order": "none"}, "notes_on_the_results": {"notes": ["With the transitions between bands, the lowest plasmon lies at 15.16 eV, where the mean ε₁ rises through zero and ε₂, with the free electrons' part, is 0.23.", "The mean ε₂ of the transitions between bands is already over 1 at 0.3 eV, the lowest energy that is looked at, so no onset is given. A clear window, in which it stays under 1 just above the plasmon, is looked for only where the plasmon lies under 5 eV.", "The absorption of a small sphere of it in water has no strong, clear peak between 0.5 and 5 eV, but rises to 40 μm² per μm³ by 5 eV. The sphere's plasmon needs ε₁ near −3.5 and a small ε₂.", "The remaining notes are on the crystal's structure and ground state.", "The crystal's relaxation began in space group C2/m with 8 atoms in the primitive cell, and ended within 0.03 Å of the higher symmetry of space group I4/mmm."]}, "run_times": {"this_property": ["r²SCAN single point with independent-particle optics (8 atoms, 8×8×8 k-mesh, 40 empty bands, k·p interpolation between the k-points): 21 min on 4 vCPUs (Intel Xeon)."]}}